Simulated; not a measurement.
{"material": "amorphous P₀.₇Ti₀.₃O₂.₃₅ on Ge₇Sn", "family": "amorphous insulators on silicon, germanium and other cubic channels", "design": {"channel": "Ge7Sn", "host": "P", "guest": "Ti", "share": 0.3, "nitrogen": 0}, "what": "one periodic stack of amorphous P₀.₇Ti₀.₃O₂.₃₅ and Ge₇Sn(001), with two interfaces", "formula": "Sn12Ti12Ge76O110P28", "method": "A stack is periodic, with two abrupt interfaces on Ge₇Sn(001), and has no native oxide, interlayer, hydrogen or fixed charge. The insulator has just enough extra anions to take the electrons of the faces' cut bonds. The channel is an unstrained, ordered cell of eight atoms, and not a random alloy. The insulator was melted and quenched between the faces by the learned potential PET-MAD, with every mass set to 25 u, under restraints that keep the channel whole, its back bonds free of anions, the anions apart and the film unpolarised. Then r²SCAN relaxed it for up to about eight steps at one k-point, with the channel's inner planes held, and lined up the two sides by the potentials at their atoms. The insulator's edges are medians over 6 cells of the glass alone, which PET-MAD quenched and r²SCAN relaxed. They are from PBE0 with 1/ε∞ of exact exchange, in one snapshot of PET-MAD's zero-point and 300 K vibrations. The channel's edges are HSE06's at r²SCAN's lattice, with the valence edge raised as spin–orbit coupling raises r²SCAN's. The code is our DFT code, but for the channel's lattice and spin–orbit shift and the glass's ε∞, which are VASP's.", "check_against_measurements": {"summary": "This method failed its check, against internal photoemission from one group on 12 channels and photoemission from seven groups on silicon. Between channels, a change in the insulator's conduction edge over the channel's valence edge was 0.68 eV off (root mean square), where 0.5 was allowed and predicting no change gives 0.70. A change of insulator was 0.69 eV off for electrons, against 0.64, and 0.87 for holes, against 0.92. Without silica, both were about twice as far off as predicting no change. Against internal photoemission, the conduction edges of insulators other than silica lay 0.5 eV too low on silicon, on average, and 0.5 eV too high on germanium. Barriers for holes were 0.7 eV too high on average, and Al₂O₃'s and HfO₂'s on silicon 0.9 to 2.3 eV too high. Nine of the alloy channels weren't compared, SiGe among them. The channel's gap, which the barrier for electrons subtracts, is unchecked, as are the density, the permittivity and the bonds.", "properties": {}}, "caveats": ["The potential feels no long-range field, and it sets where the ions near the interface end up, and so the interface's dipole. Melting eight pairs again in r²SCAN moved their mean barriers by up to 0.7 eV, and the standard errors leave that out.", "A stack has a gap if r²SCAN gives it over 0.3 eV at its one k-point. The others are averaged in, and the mean is unsound if they are the majority.", "By our own rule, a cell is partly crystallised if its cations' strongest Bragg peak is over half a perfect crystal's. Glassy ones have 0.15 to 0.4 of it, and some lie between.", "The hybrid's gaps of these glasses can miss those of real films by about 2 eV either way. Silica's is 9.9 eV against a measured 8.9 (Afanas'ev and Stesmans, 2000)."], "caution": "Some of these results are doubtful; see the notes after them.", "this_stack": {"electron_barrier_ev": 2.936, "hole_barrier_ev": 3.23, "r2scan_gap_at_one_k_point_ev": 0.364}, "mean_of_all_stacks": {"electron_barrier_ev": null, "hole_barrier_ev": null, "percent_with_a_gap": 40.0}, "partly_crystallised": false, "strongest_bragg_peak_of_the_cations": 0.185, "mean_atom_of_the_channel_faces": {"bonds_to_insulator_anions": 2.25, "bonds_to_insulator_cations": 0.0, "bonds_along_the_face": 0.0, "share_with_under_four_bonds": 0.125}, "largest_force_left_ev_angstrom": 0.216, "quench_ps": 14.4, "structure_from_learned_potential": {"lattice_angstrom": [[11.592, 0.0, 0.0], [0.0, 11.592, 0.0], [0.0, 0.0, 35.272]], "sites_fractional": [["Ge", 0.0573, 0.0298, 0.4282], ["Ge", 0.2232, 0.2515, 0.4076], ["Ge", 0.9841, 0.4883, 0.4004], ["Ge", 0.228, 0.8276, 0.424], ["Ge", 0.4911, 0.9525, 0.4201], ["Ge", 0.7953, 0.2835, 0.4057], ["Ge", 0.515, 0.5124, 0.4262], ["Ge", 0.7074, 0.7154, 0.4569], ["Ge", 0.1212, 0.3744, 0.3615], ["Sn", 0.3883, 0.1214, 0.3786], ["Ge", 0.1195, 0.8876, 0.3658], ["Sn", 0.3643, 0.639, 0.3791], ["Ge", 0.6274, 0.3849, 0.3746], ["Sn", 0.8948, 0.1019, 0.3726], ["Ge", 0.6403, 0.8488, 0.3739], ["Sn", 0.8447, 0.6645, 0.3801], ["Ge", 0.999, 0.2449, 0.3263], ["Ge", 0.2568, 0.0051, 0.3293], ["Ge", 0.9968, 0.7502, 0.3303], ["Ge", 0.2545, 0.5024, 0.329], ["Ge", 0.5071, 0.2555, 0.3322], ["Ge", 0.7425, 0.9906, 0.3308], ["Ge", 0.5012, 0.7493, 0.3305], ["Ge", 0.7494, 0.5076, 0.3314], ["Ge", 0.125, 0.125, 0.2889], ["Ge", 0.375, 0.375, 0.2889], ["Ge", 0.125, 0.625, 0.2889], ["Ge", 0.375, 0.875, 0.2889], ["Ge", 0.625, 0.125, 0.2889], ["Ge", 0.875, 0.375, 0.2889], ["Ge", 0.625, 0.625, 0.2889], ["Ge", 0.875, 0.875, 0.2889], ["Ge", 0.0041, 0.9959, 0.2492], ["Ge", 0.2459, 0.2541, 0.2492], ["Ge", 0.0041, 0.4959, 0.2492], ["Ge", 0.2459, 0.7541, 0.2492], ["Ge", 0.5041, 0.9959, 0.2492], ["Ge", 0.7459, 0.2541, 0.2492], ["Ge", 0.5041, 0.4959, 0.2492], ["Ge", 0.7459, 0.7541, 0.2492], ["Ge", 0.125, 0.375, 0.2068], ["Sn", 0.375, 0.125, 0.2068], ["Ge", 0.125, 0.875, 0.2068], ["Sn", 0.375, 0.625, 0.2068], ["Ge", 0.625, 0.375, 0.2068], ["Sn", 0.875, 0.125, 0.2068], ["Ge", 0.625, 0.875, 0.2068], ["Sn", 0.875, 0.625, 0.2068], ["Ge", 0.0041, 0.2541, 0.1643], ["Ge", 0.2459, 0.9959, 0.1643], ["Ge", 0.0041, 0.7541, 0.1643], ["Ge", 0.2459, 0.4959, 0.1643], ["Ge", 0.5041, 0.2541, 0.1643], ["Ge", 0.7459, 0.9959, 0.1643], ["Ge", 0.5041, 0.7541, 0.1643], ["Ge", 0.7459, 0.4959, 0.1643], ["Ge", 0.125, 0.125, 0.1246], ["Ge", 0.375, 0.375, 0.1246], ["Ge", 0.125, 0.625, 0.1246], ["Ge", 0.375, 0.875, 0.1246], ["Ge", 0.625, 0.125, 0.1246], ["Ge", 0.875, 0.375, 0.1246], ["Ge", 0.625, 0.625, 0.1246], ["Ge", 0.875, 0.875, 0.1246], ["Ge", 0.006, 0.9966, 0.0832], ["Ge", 0.2434, 0.2541, 0.0857], ["Ge", 0.0021, 0.4991, 0.0855], ["Ge", 0.2542, 0.746, 0.0818], ["Ge", 0.4951, 0.0005, 0.0835], ["Ge", 0.7558, 0.2518, 0.0857], ["Ge", 0.4985, 0.502, 0.0837], ["Ge", 0.748, 0.7562, 0.0849], ["Ge", 0.0865, 0.3414, 0.0491], ["Sn", 0.3665, 0.1323, 0.0383], ["Ge", 0.1319, 0.8742, 0.0427], ["Sn", 0.3647, 0.6086, 0.0328], ["Ge", 0.642, 0.3854, 0.0491], ["Sn", 0.8945, 0.1421, 0.0386], ["Ge", 0.6222, 0.876, 0.0446], ["Sn", 0.8813, 0.6339, 0.041], ["Ge", 0.9991, 0.1693, 0.9717], ["Ge", 0.2272, 0.0031, 0.9957], ["Ge", 0.9951, 0.7818, 0.9971], ["Ge", 0.2124, 0.4455, 0.005], ["Ge", 0.5398, 0.2505, 0.0104], ["Ge", 0.719, 0.0302, 0.0028], ["Ge", 0.5454, 0.7197, 0.0014], ["Ge", 0.7413, 0.5085, 0.0007], ["O", 0.4926, 0.6552, 0.8933], ["O", 0.4407, 0.4813, 0.7629], ["Ti", 0.8957, 0.3883, 0.9234], ["Ti", 0.2357, 0.8529, 0.7418], ["O", 0.7424, 0.5177, 0.8497], ["O", 0.236, 0.5134, 0.49], ["O", 0.3706, 0.8453, 0.9213], ["O", 0.0829, 0.7584, 0.753], ["P", 0.1389, 0.4267, 0.77], ["O", 0.2696, 0.3581, 0.4416], ["O", 0.797, 0.2799, 0.901], ["O", 0.5387, 0.9789, 0.4699], ["O", 0.1379, 0.858, 0.6983], ["P", 0.4346, 0.8231, 0.7149], ["O", 0.3797, 0.5548, 0.8395], ["O", 0.9801, 0.5625, 0.8368], ["O", 0.1428, 0.5386, 0.8839], ["O", 0.2468, 0.4128, 0.7919], ["O", 0.7289, 0.8947, 0.7595], ["O", 0.053, 0.3354, 0.7872], ["O", 0.2441, 0.8988, 0.7914], ["P", 0.9609, 0.1101, 0.5067], ["P", 0.4575, 0.8982, 0.9511], ["Ti", 0.0178, 0.674, 0.7987], ["O", 0.9278, 0.0858, 0.9366], ["O", 0.393, 0.9188, 0.9881], ["O", 0.5322, 0.4701, 0.6988], ["O", 0.7609, 0.4683, 0.7174], ["O", 0.955, 0.9825, 0.7763], ["Ti", 0.8682, 0.9327, 0.7383], ["Ti", 0.2525, 0.8254, 0.836], ["P", 0.6942, 0.1037, 0.7001], ["O", 0.8499, 0.4048, 0.7792], ["O", 0.0888, 0.5435, 0.7695], ["P", 0.7409, 0.231, 0.4909], ["O", 0.8441, 0.6796, 0.4903], ["O", 0.8124, 0.0509, 0.7086], ["O", 0.8043, 0.0402, 0.8322], ["Ti", 0.5033, 0.1458, 0.9046], ["Ti", 0.5938, 0.2121, 0.6268], ["O", 0.6986, 0.3413, 0.504], ["O", 0.9696, 0.8457, 0.581], ["O", 0.5586, 0.4274, 0.8239], ["O", 0.5048, 0.3573, 0.9749], ["O", 0.6637, 0.1066, 0.8939], ["O", 0.0724, 0.1685, 0.5165], ["O", 0.5027, 0.005, 0.9323], ["Ti", 0.222, 0.0976, 0.5309], ["O", 0.397, 0.2269, 0.9335], ["O", 0.8649, 0.2032, 0.5098], ["Ti", 0.1223, 0.6174, 0.932], ["O", 0.4972, 0.0693, 0.5329], ["O", 0.3991, 0.7654, 0.8385], ["P", 0.4249, 0.4547, 0.7219], ["O", 0.3135, 0.5143, 0.7025], ["O", 0.6821, 0.5341, 0.7791], ["Ti", 0.6571, 0.3624, 0.6851], ["O", 0.6303, 0.5827, 0.4501], ["O", 0.1836, 0.7681, 0.8975], ["O", 0.5701, 0.0043, 0.7951], ["O", 0.9291, 0.796, 0.8185], ["P", 0.3217, 0.3999, 0.4795], ["O", 0.9549, 0.5456, 0.9108], ["O", 0.9307, 0.2518, 0.7334], ["P", 0.4623, 0.1353, 0.5716], ["O", 0.9946, 0.3075, 0.9524], ["O", 0.2937, 0.3281, 0.9842], ["O", 0.7115, 0.3282, 0.6404], ["O", 0.8749, 0.6134, 0.7612], ["O", 0.602, 0.032, 0.7234], ["O", 0.6447, 0.6168, 0.9849], ["O", 0.9879, 0.3768, 0.8745], ["O", 0.295, 0.0612, 0.4943], ["O", 0.1352, 0.1237, 0.9856], ["P", 0.0188, 0.5043, 0.873], ["O", 0.3632, 0.452, 0.9291], ["P", 0.8762, 0.9608, 0.9398], ["O", 0.2252, 0.6989, 0.4557], ["O", 0.4879, 0.787, 0.6797], ["O", 0.7501, 0.9734, 0.9558], ["O", 0.4095, 0.2419, 0.7982], ["O", 0.2131, 0.3525, 0.6593], ["P", 0.7671, 0.1452, 0.8062], ["O", 0.1522, 0.3829, 0.7275], ["O", 0.529, 0.8421, 0.7484], ["O", 0.9271, 0.8206, 0.7086], ["P", 0.0496, 0.7601, 0.7085], ["O", 0.2449, 0.7115, 0.96], ["O", 0.6747, 0.1161, 0.503], ["O", 0.9548, 0.0495, 0.4682], ["O", 0.9929, 0.8338, 0.5091], ["O", 0.4382, 0.4581, 0.4691], ["O", 0.495, 0.1941, 0.4699], ["O", 0.8987, 0.3827, 0.4246], ["O", 0.0596, 0.0261, 0.8457], ["P", 0.0117, 0.9064, 0.548], ["O", 0.5228, 0.2526, 0.5761], ["O", 0.1181, 0.1697, 0.4319], ["O", 0.3158, 0.3236, 0.5124], ["P", 0.2428, 0.8143, 0.9327], ["Ti", 0.3997, 0.4176, 0.8145], ["P", 0.5409, 0.0966, 0.4915], ["P", 0.1544, 0.5941, 0.4678], ["O", 0.4286, 0.1237, 0.8598], ["O", 0.6278, 0.1461, 0.987], ["P", 0.6927, 0.2301, 0.8814], ["O", 0.3617, 0.3309, 0.7163], ["O", 0.7549, 0.2074, 0.448], ["O", 0.5234, 0.2751, 0.664], ["O", 0.3307, 0.1364, 0.5699], ["O", 0.9279, 0.0171, 0.5373], ["O", 0.162, 0.1361, 0.8992], ["O", 0.6701, 0.0948, 0.6582], ["P", 0.3548, 0.2077, 0.8353], ["O", 0.0538, 0.6507, 0.6884], ["O", 0.3804, 0.8479, 0.4288], ["O", 0.6887, 0.2289, 0.7144], ["O", 0.1572, 0.9358, 0.451], ["O", 0.0577, 0.6346, 0.4962], ["O", 0.2348, 0.145, 0.8305], ["P", 0.6051, 0.9471, 0.7602], ["O", 0.3415, 0.3237, 0.856], ["O", 0.896, 0.2152, 0.8054], ["O", 0.5118, 0.0701, 0.6052], ["O", 0.0179, 0.7142, 0.9539], ["O", 0.3466, 0.7385, 0.7356], ["O", 0.098, 0.5279, 0.4359], ["P", 0.4603, 0.6544, 0.8535], ["P", 0.9626, 0.7311, 0.4825], ["O", 0.1328, 0.9572, 0.5456], ["O", 0.5505, 0.807, 0.958], ["P", 0.1733, 0.0692, 0.8643], ["O", 0.9842, 0.7621, 0.4423], ["P", 0.7973, 0.5122, 0.7561], ["O", 0.1914, 0.9246, 0.9506], ["P", 0.6467, 0.5272, 0.8232], ["Ti", 0.9341, 0.9478, 0.8271], ["O", 0.8875, 0.9, 0.9034], ["O", 0.5714, 0.6426, 0.8256], ["P", 0.2498, 0.3898, 0.6962], ["O", 0.2506, 0.9607, 0.8663], ["P", 0.3873, 0.3497, 0.9517], ["O", 0.3571, 0.9344, 0.7177], ["O", 0.1465, 0.7173, 0.8232], ["O", 0.9394, 0.9149, 0.9774], ["P", 0.9298, 0.2959, 0.7719], ["O", 0.7078, 0.2341, 0.8373], ["O", 0.5794, 0.2908, 0.8924], ["O", 0.7973, 0.4405, 0.9607], ["O", 0.1362, 0.5104, 0.9678]]}, "structure_after_r2scan": {"lattice_angstrom": [[11.592, 0.0, 0.0], [0.0, 11.592, 0.0], [0.0, 0.0, 35.272]], "sites_fractional": [["Ge", 0.0421, 0.0494, 0.4278], ["Ge", 0.215, 0.2658, 0.4065], ["Ge", 0.9715, 0.5007, 0.4001], ["Ge", 0.221, 0.8477, 0.4253], ["Ge", 0.4853, 0.9677, 0.4208], ["Ge", 0.7884, 0.2959, 0.4057], ["Ge", 0.5021, 0.5228, 0.4305], ["Ge", 0.6676, 0.7277, 0.4754], ["Ge", 0.1136, 0.388, 0.361], ["Sn", 0.381, 0.1319, 0.377], ["Ge", 0.1264, 0.8768, 0.3639], ["Sn", 0.3573, 0.6455, 0.3785], ["Ge", 0.6218, 0.3941, 0.3742], ["Sn", 0.8881, 0.1138, 0.3727], ["Ge", 0.6349, 0.8564, 0.3744], ["Sn", 0.8364, 0.6725, 0.3766], ["Ge", 0.0011, 0.2485, 0.3263], ["Ge", 0.2561, 0.0039, 0.3291], ["Ge", 0.9962, 0.7483, 0.329], ["Ge", 0.2544, 0.506, 0.3285], ["Ge", 0.5089, 0.2592, 0.3316], ["Ge", 0.744, 0.9905, 0.3311], ["Ge", 0.5019, 0.7496, 0.3309], ["Ge", 0.7484, 0.5093, 0.3306], ["Ge", 0.125, 0.125, 0.2889], ["Ge", 0.375, 0.375, 0.2889], ["Ge", 0.125, 0.625, 0.2889], ["Ge", 0.375, 0.875, 0.2889], ["Ge", 0.625, 0.125, 0.2889], ["Ge", 0.875, 0.375, 0.2889], ["Ge", 0.625, 0.625, 0.2889], ["Ge", 0.875, 0.875, 0.2889], ["Ge", 0.0041, 0.9959, 0.2492], ["Ge", 0.2459, 0.2541, 0.2492], ["Ge", 0.0041, 0.4959, 0.2492], ["Ge", 0.2459, 0.7541, 0.2492], ["Ge", 0.5041, 0.9959, 0.2492], ["Ge", 0.7459, 0.2541, 0.2492], ["Ge", 0.5041, 0.4959, 0.2492], ["Ge", 0.7459, 0.7541, 0.2492], ["Ge", 0.125, 0.375, 0.2068], ["Sn", 0.375, 0.125, 0.2068], ["Ge", 0.125, 0.875, 0.2068], ["Sn", 0.375, 0.625, 0.2068], ["Ge", 0.625, 0.375, 0.2068], ["Sn", 0.875, 0.125, 0.2068], ["Ge", 0.625, 0.875, 0.2068], ["Sn", 0.875, 0.625, 0.2068], ["Ge", 0.0041, 0.2541, 0.1643], ["Ge", 0.2459, 0.9959, 0.1643], ["Ge", 0.0041, 0.7541, 0.1643], ["Ge", 0.2459, 0.4959, 0.1643], ["Ge", 0.5041, 0.2541, 0.1643], ["Ge", 0.7459, 0.9959, 0.1643], ["Ge", 0.5041, 0.7541, 0.1643], ["Ge", 0.7459, 0.4959, 0.1643], ["Ge", 0.125, 0.125, 0.1246], ["Ge", 0.375, 0.375, 0.1246], ["Ge", 0.125, 0.625, 0.1246], ["Ge", 0.375, 0.875, 0.1246], ["Ge", 0.625, 0.125, 0.1246], ["Ge", 0.875, 0.375, 0.1246], ["Ge", 0.625, 0.625, 0.1246], ["Ge", 0.875, 0.875, 0.1246], ["Ge", 0.0031, 0.9953, 0.0834], ["Ge", 0.2423, 0.255, 0.0859], ["Ge", 0.0035, 0.4977, 0.0858], ["Ge", 0.2511, 0.7455, 0.082], ["Ge", 0.4945, 0.9985, 0.0835], ["Ge", 0.7545, 0.2517, 0.0855], ["Ge", 0.4951, 0.5019, 0.0842], ["Ge", 0.7475, 0.7557, 0.0849], ["Ge", 0.0786, 0.334, 0.0499], ["Sn", 0.3574, 0.1241, 0.0387], ["Ge", 0.122, 0.8671, 0.0427], ["Sn", 0.3567, 0.6039, 0.0325], ["Ge", 0.6303, 0.3783, 0.0498], ["Sn", 0.8893, 0.1358, 0.038], ["Ge", 0.6185, 0.8707, 0.044], ["Sn", 0.875, 0.6255, 0.041], ["Ge", 0.9961, 0.1546, 0.9721], ["Ge", 0.2206, 0.989, 0.9963], ["Ge", 0.9875, 0.7693, 0.9962], ["Ge", 0.2039, 0.4395, 0.0077], ["Ge", 0.5293, 0.2412, 0.011], ["Ge", 0.7128, 0.0233, 0.0027], ["Ge", 0.5384, 0.7138, 0.0024], ["Ge", 0.7286, 0.5018, 0.0033], ["O", 0.4474, 0.6377, 0.8957], ["O", 0.4108, 0.464, 0.7637], ["Ti", 0.8773, 0.371, 0.9268], ["Ti", 0.1928, 0.842, 0.7421], ["O", 0.7081, 0.493, 0.8529], ["O", 0.2106, 0.5279, 0.4894], ["O", 0.357, 0.8369, 0.9213], ["O", 0.0396, 0.7465, 0.7566], ["P", 0.1032, 0.4149, 0.7697], ["O", 0.2589, 0.3806, 0.4389], ["O", 0.7691, 0.2665, 0.9064], ["O", 0.5442, 0.0047, 0.4679], ["O", 0.0877, 0.843, 0.7007], ["P", 0.3869, 0.8206, 0.7104], ["O", 0.3435, 0.5406, 0.8394], ["O", 0.9492, 0.5453, 0.8397], ["O", 0.1183, 0.5202, 0.8843], ["O", 0.213, 0.4001, 0.7907], ["O", 0.6775, 0.889, 0.7636], ["O", 0.0211, 0.318, 0.7857], ["O", 0.2078, 0.8808, 0.7919], ["P", 0.9545, 0.1423, 0.5053], ["P", 0.4418, 0.8882, 0.9518], ["Ti", 0.9816, 0.6617, 0.8028], ["O", 0.9225, 0.0739, 0.936], ["O", 0.3755, 0.9038, 0.9889], ["O", 0.4984, 0.4666, 0.6992], ["O", 0.7285, 0.4631, 0.7207], ["O", 0.9075, 0.9614, 0.7839], ["Ti", 0.8219, 0.9242, 0.7455], ["Ti", 0.2218, 0.8079, 0.8368], ["P", 0.6584, 0.1006, 0.704], ["O", 0.8194, 0.393, 0.7813], ["O", 0.0497, 0.5298, 0.771], ["P", 0.7324, 0.2567, 0.4899], ["O", 0.8269, 0.7056, 0.4918], ["O", 0.7735, 0.0479, 0.7154], ["O", 0.7721, 0.0324, 0.8379], ["Ti", 0.475, 0.1355, 0.9047], ["Ti", 0.5766, 0.212, 0.6289], ["O", 0.6916, 0.3715, 0.4988], ["O", 0.0013, 0.8895, 0.581], ["O", 0.5216, 0.4091, 0.8262], ["O", 0.4944, 0.3441, 0.9739], ["O", 0.6354, 0.0977, 0.8948], ["O", 0.064, 0.2082, 0.5107], ["O", 0.4823, 0.9997, 0.935], ["Ti", 0.2228, 0.1504, 0.5211], ["O", 0.3737, 0.2167, 0.9346], ["O", 0.8553, 0.2326, 0.5093], ["Ti", 0.1141, 0.5987, 0.9326], ["O", 0.4898, 0.0789, 0.5311], ["O", 0.3697, 0.7499, 0.8386], ["P", 0.3916, 0.4475, 0.7224], ["O", 0.2807, 0.5131, 0.7048], ["O", 0.6469, 0.516, 0.7828], ["Ti", 0.6283, 0.3609, 0.6883], ["O", 0.6195, 0.5986, 0.4521], ["O", 0.1735, 0.7501, 0.8977], ["O", 0.5037, 0.9884, 0.7939], ["O", 0.8963, 0.7794, 0.826], ["P", 0.2973, 0.4176, 0.4788], ["O", 0.9324, 0.5279, 0.9134], ["O", 0.8919, 0.247, 0.7321], ["P", 0.4522, 0.1445, 0.5701], ["O", 0.9841, 0.2935, 0.9535], ["O", 0.2856, 0.3209, 0.9876], ["O", 0.6911, 0.3239, 0.6448], ["O", 0.8367, 0.6051, 0.7665], ["O", 0.5605, 0.0308, 0.7249], ["O", 0.6363, 0.6109, 0.9853], ["O", 0.9613, 0.3596, 0.8763], ["O", 0.2906, 0.1019, 0.4843], ["O", 0.1369, 0.1119, 0.982], ["P", 0.9923, 0.487, 0.8753], ["O", 0.3454, 0.4407, 0.9307], ["P", 0.8641, 0.9534, 0.9385], ["O", 0.212, 0.7201, 0.4575], ["O", 0.4326, 0.7911, 0.6735], ["O", 0.7393, 0.9685, 0.9543], ["O", 0.3769, 0.2275, 0.7981], ["O", 0.1789, 0.3637, 0.6576], ["P", 0.7357, 0.1318, 0.8099], ["O", 0.1174, 0.3778, 0.7264], ["O", 0.4889, 0.8347, 0.7414], ["O", 0.878, 0.8124, 0.7146], ["P", 0.9979, 0.7484, 0.7129], ["O", 0.2387, 0.6929, 0.9596], ["O", 0.6661, 0.1461, 0.5055], ["O", 0.9422, 0.0769, 0.4677], ["O", 0.9777, 0.859, 0.5099], ["O", 0.4168, 0.4753, 0.4738], ["O", 0.4895, 0.2182, 0.4708], ["O", 0.8918, 0.3938, 0.4254], ["O", 0.029, 0.0116, 0.847], ["P", 0.0221, 0.9447, 0.5449], ["O", 0.5199, 0.2569, 0.5761], ["O", 0.1056, 0.1893, 0.4294], ["O", 0.2784, 0.332, 0.5092], ["P", 0.2317, 0.7974, 0.933], ["Ti", 0.3634, 0.4024, 0.8151], ["P", 0.5364, 0.119, 0.4914], ["P", 0.136, 0.6169, 0.4672], ["O", 0.3985, 0.1107, 0.8601], ["O", 0.6201, 0.1386, 0.9881], ["P", 0.6673, 0.2221, 0.8843], ["O", 0.3266, 0.3264, 0.7138], ["O", 0.7448, 0.2205, 0.4478], ["O", 0.4969, 0.2742, 0.6635], ["O", 0.3229, 0.1583, 0.5642], ["O", 0.9299, 0.0515, 0.5372], ["O", 0.1393, 0.1242, 0.8984], ["O", 0.6413, 0.0924, 0.6616], ["P", 0.3229, 0.1914, 0.835], ["O", 0.9966, 0.6388, 0.6929], ["O", 0.3724, 0.8701, 0.4325], ["O", 0.6489, 0.227, 0.7177], ["O", 0.1439, 0.9568, 0.4497], ["O", 0.0378, 0.6571, 0.4948], ["O", 0.2051, 0.1257, 0.8293], ["P", 0.5538, 0.9389, 0.7599], ["O", 0.3046, 0.307, 0.8557], ["O", 0.864, 0.1978, 0.8038], ["O", 0.4887, 0.0731, 0.6038], ["O", 0.0111, 0.6979, 0.9535], ["O", 0.304, 0.7314, 0.7313], ["O", 0.085, 0.5574, 0.433], ["P", 0.424, 0.6376, 0.8553], ["P", 0.9448, 0.7595, 0.4828], ["O", 0.1359, 0.9977, 0.5334], ["O", 0.5378, 0.8003, 0.9583], ["P", 0.1449, 0.0536, 0.8642], ["O", 0.961, 0.789, 0.4423], ["P", 0.7632, 0.5016, 0.7603], ["O", 0.1758, 0.9034, 0.9518], ["P", 0.6118, 0.5065, 0.8269], ["Ti", 0.8956, 0.9294, 0.8385], ["O", 0.8694, 0.8989, 0.9], ["O", 0.5402, 0.6235, 0.8302], ["P", 0.2149, 0.3916, 0.6955], ["O", 0.2202, 0.9443, 0.8663], ["P", 0.3728, 0.3395, 0.9535], ["O", 0.3082, 0.9293, 0.7167], ["O", 0.1149, 0.6998, 0.8255], ["O", 0.9256, 0.896, 0.9736], ["P", 0.8955, 0.2834, 0.7714], ["O", 0.6887, 0.2294, 0.8406], ["O", 0.5525, 0.2818, 0.8939], ["O", 0.785, 0.4262, 0.9647], ["O", 0.1244, 0.4948, 0.9692]]}, "definitions": "The barrier for holes is the channel's valence edge less the insulator's, and that for electrons is the insulator's conduction edge less the channel's. By our own rule, the glass's valence edge passes over one filled level for every 20 anions, which in oxides usually puts it 0.2 to 0.7 eV under the highest, and with nitrogen can put it further. Its conduction edge passes over up to as many empty levels that are spread over fewer than ten atoms.", "notes_on_the_results": {"caveats": ["The channel has next to no gap in this calculation, and any that the real one has would lower the barrier for electrons."], "why_null": "Most of this design's stacks have no gap, so charge can cross their interfaces and pin the line-up. The mean barriers are left null, as are those of each stack with no gap."}, "run_times": ["r²SCAN and HSE06 on the channel's crystal in our DFT code (8 atoms): 55 s on 16 vCPUs (Intel Xeon).", "melt, quench and vibrations of the glass with PET-MAD, 6 runs (107 atoms): 1,302 to 2,799 s each on 4 vCPUs (AMD EPYC, Intel Xeon).", "r²SCAN relaxation of the glass in our DFT code, 6 runs (107 atoms): 359 to 962 s each on 16 vCPUs (AMD EPYC).", "levels of the glass in our DFT code, once with HSE06 and twice with dielectric-dependent PBE0, 6 runs (107 atoms): 219 to 554 s each on 16 vCPUs (AMD EPYC, Intel Xeon).", "melt and quench of the insulator on the channel with PET-MAD, 10 runs (238 atoms): 815 to 1,969 s each on 16 vCPUs (AMD EPYC, Intel Xeon).", "r²SCAN relaxation of the stack in our DFT code, 10 runs (238 atoms): 345 to 778 s each on 16 vCPUs (AMD EPYC, Intel Xeon)."]}